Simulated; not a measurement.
{"formula": "MgTiPt2", "space_group": "P4/mmm", "property": "relaxed structure and formation energy", "method": {"name": "r²SCAN", "program": "our DFT code", "known_error": "On alloys and other crystals with few anions or none in our tests, it missed measured formation enthalpies by 0.05 eV per atom and volumes by 1.5% on average. Its competing phases and elements may have used one too. Put on one zero, their energies agreed within 0.13 meV per atom in nine of ten, but about one magnetic run in fifty ended in another state."}, "notes": ["A learned potential took the relaxation's first steps, and DFT finished it. No distortion of lower symmetry was looked for, except any that an order of spins or orbitals brings, so the crystal may be unstable against one.", "The values with spin–orbit coupling rest on a further run, with no atom moved and the spins started along c. All the others leave it out. In our tests on six compounds, our DFT code and VASP differed by 0.01 eV per atom on average in the coupling's effect on the formation energy.", "The hull is built from a list of measured and predicted phases of these elements, in the same method. Most of those were relaxed by a learned potential and then loosely by DFT, which in a few left the potential's cell as it was.", "In our tests the cohesive energies of 22 transition metals missed by 0.4 eV per atom on average, and a compound carries its elements' errors in proportion.", "The states at the Fermi level are averaged over about 0.1 eV.", "The formation energy is relative to hcp Mg, ω-Ti (lower in r²SCAN than its usual form) and fcc Pt.", "r²SCAN can give a metal moments that are too large, or that the real one lacks, and can choose the wrong order."], "caution": "Some of these results are doubtful; see the notes after them.", "values": {"formation_energy_eV_per_atom": -0.971, "energy_above_hull_meV_per_atom": 0, "cohesive_energy_eV_per_atom": 5.41, "band_gap_eV": 0.0, "states_at_fermi_level_per_eV_per_atom": 0.36, "unenhanced_sommerfeld_coefficient_mJ_per_K2_per_mol_of_atoms": 0.85, "density_g_per_cm3": 12.41, "volume_Å3_per_atom": 15.46, "magnetic_order": "antiferromagnetic", "kind_of_order_is_decided_in_this_method": false, "net_moment_μB_per_formula_unit": 0.0, "formation_energy_with_spin_orbit_eV_per_atom": -0.95, "band_gap_with_spin_orbit_eV": 0.0, "states_at_fermi_level_with_spin_orbit_per_eV_per_atom": 0.36, "dimensions_of_bonding": 3, "is_polar": false, "nearest_neighbours_Å": {"Ti–Pt": 2.73, "Mg–Pt": 2.78}, "neighbours": {"Mg": "8 Pt at 2.78 Å and 4 Mg at 2.90 Å [cuboctahedron]", "Ti": "8 Pt at 2.73 Å and 4 Ti at 2.90 Å [cuboctahedron]", "Pt": "4 Ti at 2.73 Å, 4 Mg at 2.78 Å and 4 Pt at 2.90 Å [cuboctahedron]"}, "shortest_distances_of_other_pairs_Å": {"Mg–Ti": 3.69}, "lowest_mixture_of_other_formulas": [{"formula": "Mg3TiPt4", "space_group": "Pmma", "share_of_atoms": 0.667, "formation_energy_eV_per_atom": -0.936, "structure_is_by_analogy": true}, {"formula": "TiPt", "space_group": "P2_1/m", "share_of_atoms": 0.333, "formation_energy_eV_per_atom": -1.005, "structure_is_by_analogy": true}], "energy_above_that_mixture_meV_per_atom": -12}, "structure": {"cell": {"a": 2.896, "c": 7.371}, "sites": [["Mg", "1a", 0, 0, 0], ["Ti", "1b", 0, 0, 0.5], ["Pt", "2h", 0.5, 0.5, 0.2545]], "relaxed_in": "r²SCAN", "before_relaxation": {"source": "a calculated one from the Alexandria database", "space_group": "P4/mmm", "cell": {"a": 2.923, "c": 7.39}, "sites": [["Mg", "1a", 0, 0, 0], ["Ti", "1b", 0, 0, 0.5], ["Pt", "2h", 0.5, 0.5, 0.2551]]}}, "notes_on_the_results": {"notes": ["Learned potentials relaxed some other structures of this formula and put them higher, and DFT didn't calculate them, so one may still be lower. The nearest is in space group Fm-3m, and is estimated to lie about 40 meV per atom higher.", "The relaxed crystal is itself among the listed phases, one from Alexandria.", "The magnetic order is undecided, since the lowest states are too close to rank with confidence."]}, "run_times": {"relaxation_and_ground_state": ["The learned potential PET-MAD, first guess at the structure, which DFT may not use (4 atoms): 12 s on 4 vCPUs (AMD EPYC).", "Our DFT code, r²SCAN single point, 9 runs: from 6 s (4 atoms, 726 k-points, light settings) to 15 s (8 atoms, 392 k-points, spin-polarised, light settings) on 4 vCPUs (AMD EPYC), summing to 84 s.", "Our DFT code, r²SCAN single point, 4 runs (spin-polarised): from 10 s (8 atoms, 1,734 k-points) to 17 s (16 atoms, 250 k-points, light settings) on 16 vCPUs (AMD EPYC), summing to 55 s.", "Our DFT code, r²SCAN relaxation (4 atoms, 588 k-points, spin-polarised, 5 steps): 16 s on 4 vCPUs (AMD EPYC).", "Our DFT code, r²SCAN relaxation (4 atoms, 3,468 k-points, spin-polarised, 4 steps): 19 s on 16 vCPUs (AMD EPYC).", "Our DFT code, r²SCAN single point, 4 runs (8 atoms, spin-polarised, light settings): from 23 s to 30 s (both of those: 384 k-points) on 4 vCPUs (AMD EPYC), summing to 99 s.", "Our DFT code, r²SCAN single point (16 atoms, 256 k-points, spin-polarised, light settings): 20 s on 16 vCPUs (AMD EPYC).", "Our DFT code, r²SCAN single point with band energies (8 atoms, 1,734 k-points, bands at 175 k-points, spin-polarised): 19 s on 16 vCPUs (AMD EPYC).", "Our DFT code, r²SCAN single point with density of states (8 atoms, 162 k-points, 1,296-point k-mesh for the density of states, spin-polarised): 7 s on 16 vCPUs (AMD EPYC).", "Our DFT code, r²SCAN+SOC single point with density of states (8 atoms, 162 k-points, 1,296-point k-mesh for the density of states): 84 s on 16 vCPUs (AMD EPYC).", "Together these used 68 vCPU-minutes."]}}